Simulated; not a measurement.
{"formula": "Sr2TaO3N", "space_group": "Cmcm", "property": "effective masses", "method": {"name": "r²SCAN without spin–orbit coupling or phonons, as the bare bands' conductivity masses, averaged over each edge's carriers at 300 K", "program": "The DFT code and BoltzTraP2 26.3.1", "known_error": "In our tests against HSE06 with spin–orbit coupling, r²SCAN's mean masses were 8% off for the electrons of 12 semiconductors and 13% off for the holes of nine, which were mostly too light."}, "notes": ["A carrier's mass is the harmonic mean over directions.", "The distance to the next band is the least at one k-point, among the states within 0.1 eV of the edge.", "Values are capped at 50 mₑ. A heavier mass is only rough, and the interpolation's noise can make it far too light.", "Coordinates of k are in the reciprocal axes of the conventional cell.", "The remaining notes are on the crystal's structure and ground state.", "The gap in r²SCAN is typically 20 to 30% too narrow, by our tests."], "caution": "Some of these results are doubtful; see the notes after them.", "values": {"electron_mass_mₑ": 0.32, "electron_masses_by_direction_mₑ": {"along c": 0.17, "along b": 0.28, "along a": "over 50"}, "electron_density_of_states_mass_mₑ": 1.2, "effective_density_of_conduction_states_at_300_K_per_cm3": 3.2e+19, "conduction_bottom_at": "zone-boundary point k = (1, 0, 0)", "distance_to_the_next_conduction_band_eV": 1.11, "hole_mass_mₑ": 0.53, "hole_masses_by_direction_mₑ": {"along c": 0.24, "along b": 0.7, "along a": "over 50"}, "hole_density_of_states_mass_mₑ": 1.8, "effective_density_of_valence_states_at_300_K_per_cm3": 6.2e+19, "valence_top_at": "Γ", "distance_to_the_next_valence_band_eV": 0.96}, "structure": {"cell": {"a": 12.502, "b": 5.778, "c": 5.718}, "sites": [["Sr", "8g", 0.1444, 0.2299, 0.25], ["Ta", "4c", 0, 0.7319, 0.25], ["O", "4a", 0, 0, 0], ["O", "8g", 0.1604, 0.775, 0.25], ["N", "4b", 0, 0.5, 0]], "relaxed_in": "r²SCAN", "starting_structure": "a calculated one from the Open Quantum Materials Database"}, "ground_state": {"method": "r²SCAN", "program": "dft", "energy_above_hull_meV_per_atom": 0, "magnetic_order": "none"}, "notes_on_the_results": {"notes": ["Electrons, whose edge lies at the zone-boundary point k = (1, 0, 0): 0.17 mₑ along c, 0.28 along b and 740 along a, with a harmonic mean of 0.32. Their density-of-states mass, with all bands and valleys, is 1.18 mₑ. At the edge's own wavevector, the next band lies 1.71 eV higher. Among the states within 0.1 eV of the edge, that vertical distance falls to about 1.11 eV.", "The valence band comes within 0.02 eV of its top at the zone-boundary point k = (1, 0, 0) too.", "Holes, whose edge lies at Γ: 0.24 mₑ along c, 0.70 along b and 3500 along a, with a harmonic mean of 0.53. Their band comes within 0.02 eV of that edge at the zone-boundary point k = (1, 0, 0), where the gap counts as direct. Their density-of-states mass, with all bands and valleys, is 1.83 mₑ. At the edge's own wavevector, the next band lies 1.05 eV lower. Among the states within 0.1 eV of the edge, that vertical distance falls to about 0.96 eV.", "HSE06 puts the conduction bottom at Γ, so the electrons' masses may differ from these."]}, "run_times": {"this_property": ["r²SCAN single point with band energies (14 atoms, 48 k-points, bands at 58 k-points): 14 s on 4 vCPUs (AMD EPYC).", "r²SCAN single point with band energies, 5 runs (14 atoms, 48 k-points): from 11 s (bands at 108 k-points) to 25 s (bands at 320 k-points) on 16 vCPUs (AMD EPYC), summing to 74 s.", "BoltzTraP2, band interpolation and Boltzmann transport (14 atoms, 2 bands, 645 irreducible k-points): 23 s on 4 vCPUs (Intel Xeon).", "Together these used 22 vCPU-minutes."]}}